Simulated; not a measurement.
{"formula": "Zr2Rh3Sn2", "space_group": "R3m", "property": "magnetic moments under pressure", "method": {"name": "r²SCAN, from cells of slightly less and more volume with the shape and atoms relaxed, at 0 K", "program": "dft", "known_error": "In our tests of r²SCAN on three strongly magnetic metals, the net moment's fall with pressure was within 12% of the measured one in two of them, but three times too small in YFe₂, and in 29 crystals whose d ln m/d ln V was 1 or more, another meta-GGA found no magnetic order in half, and typically differed by a factor of two in the rest."}, "notes": ["The values leave out spin–orbit coupling.", "The remaining notes are on the crystal's structure and ground state.", "The magnetic orders were compared without spin–orbit coupling, which is strong on Rh, and can change which is lowest.", "r²SCAN can give a metal moments that are too large, or that the real one lacks, and can choose the wrong order."], "structure": {"cell": {"a": 4.525, "c": 22.132}, "sites": [["Zr", "3a", 0, 0, 0], ["Zr", "3a", 0, 0, 0.4926], ["Rh", "3a", 0, 0, 0.1231], ["Rh", "3a", 0, 0, 0.6196], ["Rh", "3a", 0, 0, 0.8726], ["Sn", "3a", 0, 0, 0.2503], ["Sn", "3a", 0, 0, 0.7438]], "relaxed_in": "r²SCAN", "starting_structure": "a guess, made by putting other elements into another crystal's structure, and relaxing or resizing it with learned potentials"}, "values": {"log_moment_slope_with_log_volume": 0.34, "hydrostatic_bulk_modulus_GPa": 162}, "ground_state": {"method": "r²SCAN", "program": "dft", "energy_above_hull_meV_per_atom": 0, "magnetic_order": "ferromagnetic"}, "notes_on_the_results": {"notes": ["With 2% less and more volume (steps of 0.02 in ln V), and the shape and atoms relaxed, in the same magnetic order, the pressure changes by +3.39 and −3.09 GPa, which is a bulk modulus of 162 GPa. Each 1% of volume changes a by 0.32% and c by 0.36%.", "The integral of the spin density's size, which is 0.16 μB per atom, changes by −0.67% when squeezed and by +0.71% when stretched, so d ln m/d ln V is 0.34. The net moment changes by −0.001 and +0.001 μB per formula unit."]}, "run_times": {"this_property": ["r²SCAN relaxation in a fixed cell, 5 runs (7 atoms, 864 k-points, spin-polarised): from 25 s (2 steps) to 48 s (4 steps) on 16 vCPUs (AMD EPYC), summing to 2.6 min."]}}